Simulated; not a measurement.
{"formula": "Ba2CaAg3Bi4", "space_group": "P-4m2", "property": "plasma frequency and Fermi velocity", "method": {"name": "r²SCAN+rVV10", "program": "The DFT code and BoltzTraP2 26.3.1", "known_error": "In our tests on 28 metals, its plasma frequencies missed the measured ones by 13% in the median and were mostly too high, most of all in the magnets Fe and FeSn, at 1.7 and 2.6 times the measured."}, "notes": ["BoltzTraP2 interpolated the bands from 1155 irreducible k-points. The sums over the Fermi surface are at 300 K, without spin–orbit coupling. The plasma frequency is Drude's, unscreened. All electrons are taken to have one mean free path λ, which isn't calculated. Correlations that make electrons heavier are left out."], "structure": {"cell": {"a": 4.96, "c": 12.45}, "sites": [["Ba", "2g", 0, 0.5, 0.2659], ["Ca", "1a", 0, 0, 0], ["Ag", "1b", 0.5, 0.5, 0], ["Ag", "2g", 0, 0.5, 0.6275], ["Bi", "1c", 0.5, 0.5, 0.5], ["Bi", "1d", 0, 0, 0.5], ["Bi", "2g", 0, 0.5, 0.8532]], "relaxed_in": "r²SCAN+rVV10", "starting_structure": "a calculated one from the Alexandria database"}, "values": {"plasma_frequency_eV": 3.77, "rms_fermi_velocity_1e5_m_per_s": 11.0, "resistivity_times_mean_free_path_1e-16_ohm_m2": 42.9, "lowest_plasma_frequency_eV": 0.47, "highest_plasma_frequency_eV": 4.6, "resistivity_times_mean_free_path_along_best_axis_1e-16_ohm_m2": 28.9, "resistivity_times_mean_free_path_along_worst_axis_1e-16_ohm_m2": null}, "ground_state": {"method": "r²SCAN+rVV10", "program": "dft", "energy_above_hull_meV_per_atom": 32, "magnetic_order": "none"}, "notes_on_the_results": {"notes": ["The plasma frequency is 4.60 eV in the ab plane and 0.47 along c, with a root mean square of 3.77. On their own k-mesh, these sums have 0.14 states per eV and atom at the Fermi level.", "The resistivity times λ is 28.9 × 10⁻¹⁶ Ω m² in the ab plane and 1600 along c, with a harmonic mean of 42.9. A product of over 999 isn't given as a value, since it is only rough, and the k-mesh's noise can make it far too low."]}, "run_times": {"this_property": ["r²SCAN+rVV10 single point with band energies, 9 runs (10 atoms, 144 k-points): from 10 s (bands at 40 k-points) to 73 s (bands at 1,155 k-points) on 16 vCPUs (AMD EPYC), summing to 6.3 min.", "BoltzTraP2, band interpolation and Boltzmann transport, 5 runs (10 atoms, 3 bands): from 4 s (40 irreducible k-points) to 11 s (1,155 irreducible k-points) on 4 vCPUs, summing to 33 s.", "Together these used 1.7 vCPU-hours."]}}